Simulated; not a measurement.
{"formula": "ThNi2P2", "space_group": "P4/nmm", "property": "optical response and colour of a metal", "method": {"name": "r²SCAN", "program": "dft", "known_error": "In our tests on 21 metals, its reflectance near 633 nm missed the measured one by 4 percentage points in the median, but by 19 to 28 in copper, TiN and AuAl₂, and in an earlier test by 38 in VN."}, "notes": ["The spectrum is that of independent particles, without local fields or spin–orbit coupling. The free electrons' damping isn't calculated, but taken as 0.1 eV. The transitions between bands are smeared by 0.1 eV, and their lifetimes, which would smooth peaks and dips, are left out.", "A reflectance is a flat surface's at normal incidence, and the colour is that of its mirror reflection in daylight. They and ε are means over polarisations. The film is free-standing and has that mean ε, and the sunlight is AM1.5G. The sphere is far smaller than the wavelength, and a value for a range is a mean over photon energy.", "The lowest plasmon is taken as the first energy at which ε₁ rises through zero with an ε₂ under 2, or under 5 if that zero is sharp. The strongest peak of energy loss can lie far higher. Over 8 eV ε₁ often grazes zero, so the plasmon can be many eV wide, and another zero could have counted. Its energy hasn't been tested against measurement.", "The remaining notes are on the crystal's structure and ground state.", "A real form can lie above another if it is made at high pressure or temperature. DFT can also misrank two forms, as r²SCAN puts rutile above anatase, and hcp Co above bcc."], "caution": "The crystal's structure or ground state is in some doubt; see the notes after the results.", "structure": {"origin_choice": 2, "cell": {"a": 4.107, "c": 8.958}, "sites": [["Th", "2c", 0.25, 0.25, 0.2467], ["Ni", "2a", 0.75, 0.25, 0], ["Ni", "2c", 0.25, 0.25, 0.6105], ["P", "2b", 0.75, 0.25, 0.5], ["P", "2c", 0.25, 0.25, 0.8725]], "relaxed_in": "r²SCAN", "starting_structure": "a calculated one from the Materials Project"}, "values": {"unscreened_plasma_energy_of_free_electrons_eV": 3.23, "least_unscreened_plasma_energy_over_polarisations_eV": 2.64, "polarisation_of_plasmon_and_onset": "across c", "lowest_plasmon_eV": 17.65, "interband_onset_eV": null, "reflectance_percent": {"450 nm": 44, "550 nm": 50, "633 nm": 50, "650 nm": 50}, "permittivity_at_633_nm": {"ε1": 6.3, "ε2": 21}, "interband_ε2": {"0.5 eV": 47, "0.75 eV": 29, "1 eV": 22, "1.25 eV": 18, "1.5 eV": 20, "2 eV": 20, "3 eV": 14, "5 eV": 12}, "colour_CIELAB": {"L*": 76, "a*": 0, "b*": 6, "C*": 6}, "sunlight_absorbed_by_an_opaque_piece_percent": 49, "daylight_through_a_10_nm_film_percent": 24, "width_of_hyperbolic_range_eV": 0.0, "absorption_of_a_small_sphere_in_water_um2_per_um3": {"400 to 700 nm": 13, "700 to 1350 nm": 5.4}, "mean_interband_ε2_from_800_to_2500_nm": 25}, "ground_state": {"method": "r²SCAN", "program": "dft", "energy_above_hull_meV_per_atom": 44, "magnetic_order": "none"}, "notes_on_the_results": {"notes": ["The free electrons' plasma energy is 3.23 eV (3.5 across c and 2.6 along c). The plasmon is given for light polarised across c, where the crystal conducts best. That polarisation's ε₁ first rises through zero at 1.07 eV, but with an ε₂ of 20 that is too damped to count as a plasmon. The lowest zero that is sharp, or has little loss, is the plasmon at 17.65 eV.", "Up to 8 eV, the mean ε₂ of the transitions between bands has a local peak of 11 at 6.4 eV. For light polarised across c, the ε₂ of the transitions between bands is already over 1 at 0.3 eV, the lowest energy that is looked at, so no onset is given. A clear window, in which it stays under 1 just above the plasmon, is looked for only where the plasmon lies under 5 eV.", "At 633 nm, depending on the polarisation, it reflects 53% across c and 45% along c, a contrast of 7 points by the unrounded values.", "The absorption of a small sphere of it in water has no strong, clear peak between 0.5 and 5 eV, but rises to 43 μm² per μm³ by 5 eV. The sphere's plasmon needs ε₁ near −3.5 and a small ε₂.", "From 5.31 eV to 5.71 eV, ε₁ is negative for one polarisation and positive for another, and that is the widest of several such stretches. But to count as hyperbolic it has to be larger in size than ε₂ in both, and no such range is 0.05 eV wide. Within that stretch it comes nearest at 5.42 eV, where ε is −1.3 + 9.7i across c and 1.0 + 7.4i along c.", "The remaining notes are on the crystal's structure and ground state.", "The crystal lies 44 meV per atom above another structure of this formula, one from the Materials Project in space group Pnma."]}, "run_times": {"this_property": ["r²SCAN single point with independent-particle optics (10 atoms, 384 k-points, 192-point k-mesh for the optics, 150 bands, k·p interpolation between the k-points): 84 s on 4 vCPUs (AMD EPYC)."]}}